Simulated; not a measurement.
{"formula": "Y2BeO4", "space_group": "Pnma", "property": "electronic permittivity and Born charges", "method": {"name": "HSE06 perturbation theory, with the ions held, on the structure from r²SCAN", "program": "dft", "known_error": "In our tests of HSE06 on 19 crystals without moments, the electronic permittivity was typically 2% from the measured one, and at worst 35% too low."}, "notes": ["The indices and the reflectance, at normal incidence, hold well below the gap and above the vibrations, and the polarisability is by Clausius and Mossotti's relation. A single permittivity is a mean over directions, and the single index and the reflectance follow from the mean electronic permittivity. The principal indices are listed lowest first, and the birefringence is their spread.", "Tensors have x along a and y in the plane of a and b, and a Born tensor is that of the atom at its site's listed position, with a row for each direction of the field. An element's sites are numbered in the structure's order.", "The structure's stability wasn't tested in HSE06.", "The remaining notes are on the crystal's structure and ground state.", "The gap in r²SCAN is typically 20 to 30% too narrow, by our tests."], "values": {"electronic_permittivity": 3.36, "refractive_index": 1.83, "principal_refractive_indices": [1.819, 1.833, 1.845], "birefringence": 0.027, "reflectance_below_the_gap": 0.086, "electronic_polarisability_Å3_per_formula_unit": 9.55, "electronic_permittivity_tensor": [[3.36, 0, 0], [0, 3.4, 0], [0, 0, 3.31]], "born_charges_e": [{"site": "Y1", "mean": 3.67, "tensor": [[3.63, 0, -0.47], [0, 3.93, 0], [-0.5, 0, 3.44]]}, {"site": "Y2", "mean": 3.63, "tensor": [[3.65, 0, 0.28], [0, 3.89, 0], [0.38, 0, 3.35]]}, {"site": "Be", "mean": 1.69, "tensor": [[2.1, 0, 0.13], [0, 0.76, 0], [0.16, 0, 2.21]]}, {"site": "O1", "mean": -2.41, "tensor": [[-2.13, 0, 0.19], [0, -2.39, 0], [0.05, 0, -2.7]]}, {"site": "O2", "mean": -2.2, "tensor": [[-2.54, 0, -0.16], [0, -2.15, 0], [-0.18, 0, -1.91]]}, {"site": "O3", "mean": -2.19, "tensor": [[-2.27, 0, -0.13], [0, -1.99, 0], [-0.04, 0, -2.32]]}, {"site": "O4", "mean": -2.18, "tensor": [[-2.42, 0, 0.08], [0, -2.05, 0], [0, 0, -2.07]]}]}, "structure": {"cell": {"a": 10.402, "b": 3.535, "c": 9.884}, "sites": [["Y", "4c", 0.0902, 0.25, 0.1769], ["Y", "4c", 0.1165, 0.25, 0.5887], ["Be", "4c", 0.1951, 0.25, 0.8741], ["O", "4c", 0.0142, 0.25, 0.3853], ["O", "4c", 0.0467, 0.25, 0.8511], ["O", "4c", 0.2502, 0.25, 0.0176], ["O", "4c", 0.279, 0.25, 0.7446]], "relaxed_in": "r²SCAN", "starting_structure": "a measured one from the Crystallography Open Database"}, "ground_state": {"method": "r²SCAN", "program": "dft", "energy_above_hull_meV_per_atom": 29, "magnetic_order": "none"}, "run_times": {"this_property": ["HSE06 single point (28 atoms, 6 k-points): 10 s on 16 vCPUs (Intel Xeon).", "HSE06 DFPT permittivity and Born charges with their ground state (28 atoms, 6 k-points, further k-points of its own for the field's response): 2.8 min on 16 vCPUs (Intel Xeon).", "Together these used 47 vCPU-minutes."]}}